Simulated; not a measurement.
{"formula": "FeRuO4", "space_group": "P2_1/c", "property": "Mössbauer parameters", "of": {"nucleus": "99Ru"}, "method": {"name": "r²SCAN", "program": "dft", "known_error": "In our tests its isomer shifts missed 11 measured ones by 0.06 mm/s on average, of a range of 1.9."}, "notes": ["The parameters are for atoms at rest. Velocities are for the γ ray of 89.4 keV. They are calculated without the U, on the structure and in the magnetic order that r²SCAN+U gave. The coupling is eQVzz, for the excited level's tabulated quadrupole moment Q of +231 mb (Stone, IAEA, INDC(NDS)-0833, 2021).", "The hyperfine field rests on the calculated magnetic order, leaves out its orbital and dipolar parts, which can be as large, and isn't given as a value. In our tests on two oxides, with parallel spins, it was 0.9 and 2.9 times the measured one.", "The isomer shift is against Ru metal, from the density at the nucleus by a straight line that is fitted to the measured shifts of 11 sites. Four of those are complex ions, which we calculated in salts of our own choice. We haven't compared this nucleus's calculated couplings with measured ones.", "The gradients are those of the magnetic state, whose order, uneven filling of the orbitals or slight distortion can give a site a gradient or an asymmetry that the structure's symmetry forbids.", "The gradient at Ru depends on how its open d shell is filled, which spin–orbit coupling, left out here, can change. In our tests on four salts of Fe with nearly degenerate d orbitals, the splittings were mostly 1.6 to 3 times too large.", "The remaining notes are on the crystal's structure and ground state.", "r²SCAN+U can choose the wrong magnetic order, or give one to a crystal that really has none."], "caution": "The crystal's structure or ground state is in some doubt; see the notes after the results.", "structure": {"cell": {"a": 5.486, "b": 4.571, "c": 5.484, "beta": 113.27}, "sites": [["Fe", "2a", 0, 0, 0], ["Ru", "2d", 0.5, 0, 0.5], ["O", "4e", 0.1616, 0.1924, 0.3592], ["O", "4e", 0.3539, 0.7064, 0.6623]], "relaxed_in": "r²SCAN+U (U = 2.5 eV on Fe)", "starting_structure": "a calculated one from the Alexandria database"}, "values": {"sites": {"Ru": {"isomer_shift_mm_per_s": 0.03, "quadrupole_coupling_mm_per_s": -0.43, "Vzz_1e21_V_per_m2": -5.59, "asymmetry": 0.31, "Vzz_axis": "at 16° to its shortest bond (to O)", "contact_hyperfine_field_T": null}}}, "ground_state": {"method": "r²SCAN+U", "program": "dft", "energy_above_hull_meV_per_atom": 0, "magnetic_order": "antiferromagnetic"}, "notes_on_the_results": {"notes": ["At Ru the calculation gives a contact hyperfine field of size 43.4 T.", "By Löwdin's projections, Ru's d orbitals hold 5.98 electrons, and dxy + dx²−y² − (dxz + dyz)/2 − dz² is +0.01, with z along the axis of Vzz. These counts move charge from anions to cations, so they compare only between sites with like neighbours, and to about 0.03 electron. A positive imbalance makes Vzz more positive, but uneven p orbitals, which aren't counted, often outweigh it.", "The remaining notes are on the crystal's structure and ground state.", "The electrons with a U may settle in several states, and this is the lowest that a search found in this cell.", "The crystal has moments on Ru, which has no U, and in our tests on such compounds the gap in r²SCAN+U was typically a third of HSE06's.", "The ground state leaves out spin–orbit coupling, which is strong on Ru, and can change or remove the moments, and with them the order and any gap."]}, "run_times": {"this_property": ["r²SCAN single point (12 atoms, 72 k-points, spin-polarised): 29 s on 4 vCPUs (AMD EPYC).", "r²SCAN single point, 3 runs (12 atoms, spin-polarised): from 37 s (288 k-points) to 83 s (672 k-points) on 16 vCPUs (AMD EPYC), summing to 3.0 min.", "r²SCAN single point with electric field gradients (12 atoms, 672 k-points, spin-polarised): 73 s on 16 vCPUs (AMD EPYC).", "Together these used 70 vCPU-minutes."]}}